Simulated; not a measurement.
{"formula": "LiCaPaF8", "space_group": "I-4", "property": "orbital make-up of the electronic states", "method": {"name": "r²SCAN, with Löwdin's projections of the states", "program": "our DFT code", "known_error": "In our tests on 61 crystals, our DFT code and VASP agreed within 0.05 eV on a centre and 1 point on a share nine times in ten, but another choice of orbitals often changes a share by 10 to 60% of itself, and typically moves a centre by 0.1 eV, or by 0.3 for an early metal's d and 0.7 for a metal's p."}, "notes": ["Our DFT code projects the states on free atoms' orbitals, made orthogonal by Löwdin's method, and our own script averages over energy, so counts and shares are approximate.", "A shell's centre is the mean energy of the middle 80% of its filled states, over all its element's atoms, and its marks are the means around their 10% and 90% points. Its count includes its share of the bonds, so a formally empty shell has one too.", "What a shell has below the lowest energy that is counted, as in the 2s bands of N, O and F, is left out, so its count can be short.", "Energies are from the valence-band top, and states are counted down to −12 eV. A shell may have gaps between its marks, so its centre is a mean and needn't be a level. Weight in a distant band can pull a mark far out, and the centre too.", "In reality the 5f states of Pa are much changed by spin–orbit coupling and by correlation, which are left out, so their figures are only a rough guide.", "The shares of the highest filled and the lowest empty state are means over any states that are degenerate with them. Those within 0.3 eV can differ, since a flatter band nearby can outweigh that state.", "The rest of the states lies in shells that aren't named, such as most elements' outer s, or in no orbital, as between the atoms. Most metals' empty p shells aren't projected on, so their neighbours' counts and shares take in part of that weight.", "The empty d shell of Ca is projected on for the shares, and not for the counts.", "The d shells of Ca and Pa are wide enough to take in part of the neighbours' states, so their weight in the filled states can be too high.", "The remaining notes are on the crystal's structure and ground state.", "Few compounds of Pa have been made, so a missing competing phase is likelier than usual.", "Where empty 5f levels set the gap, that in r²SCAN can be far narrower than a hybrid functional's, and we haven't tested it against measurement.", "With spin–orbit coupling a gap in r²SCAN is usually too narrow, so it needn't be nearer the real one than the gap without."], "structure": {"cell": {"a": 5.262, "c": 10.873}, "sites": [["Li", "2a", 0, 0, 0], ["Ca", "2c", 0, 0.5, 0.25], ["Pa", "2b", 0, 0, 0.5], ["F", "8g", 0.1679, 0.2047, 0.654], ["F", "8g", 0.1733, 0.724, 0.0763]], "relaxed_in": "r²SCAN", "starting_structure": "a calculated one, made by putting other elements into a structure from the Materials Project or the Crystallography Open Database and relaxing it with the learned potential PET-OMat"}, "values": {"filled_shells": {"Pa 6d": {"electrons_per_atom": 1.3, "centre_eV": -2.73, "lower_mark_eV": -3.0, "upper_mark_eV": -1.9}, "Pa 5f": {"electrons_per_atom": 1.3, "centre_eV": -1.67, "lower_mark_eV": -2.4, "upper_mark_eV": -0.8}, "F 2p": {"electrons_per_atom": 5.5, "centre_eV": -1.42, "lower_mark_eV": -2.8, "upper_mark_eV": -0.4}}, "shares_within_0.3_eV_of_the_valence_band_top_percent": {"F 2p": 95, "the rest": 4}, "shares_within_0.3_eV_of_the_conduction_band_bottom_percent": {"Pa 5f": 89, "F 2p": 8, "the rest": 2}, "shares_of_the_highest_filled_state_percent": {"F 2p": 93, "Pa 5f": 1, "the rest": 5}, "shares_of_the_lowest_empty_state_percent": {"Pa 5f": 91, "F 2p": 7, "the rest": 2}}, "ground_state": {"method": "r²SCAN", "program": "our DFT code", "energy_above_hull_meV_per_atom": 0, "magnetic_order": "none"}, "run_times": {"this_property": ["Our DFT code, r²SCAN single point with density of states, 2 runs (11 atoms, 6×6×6 k-mesh, 12×12×12 k-mesh for the density of states): 33 to 40 s each on 16 vCPUs (Intel Xeon).", "Of these, the runs added for the analysis of the shells (methods run: r²SCAN) used 11 vCPU-minutes.", "Of these, the runs added for the analysis of the band edges (methods run: r²SCAN) used 8.8 vCPU-minutes.", "A calculation may also rest on runs that weren't added for it."]}}